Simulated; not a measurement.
{"material": "amorphous La₄₄W₃₀Nb₂₆ oxide", "family": "optical oxide films and glasses", "design": {"base": "La", "second": "Nb", "second_percent": 26, "third": "W", "third_percent": 30, "fourth": null, "fourth_percent": 0}, "nominal_atomic_percent": {"La": 13.71, "Nb": 8.1, "O": 68.85, "W": 9.35}, "method": "One cell of this glass, which learned potentials quenched from the melt and DFT then relaxed. One cell's values scatter about the glass's. Springs kept the hot anions from pairing. So fast a quench leaves more disorder than a real glass has, and the composition may really crystallise or unmix. VASP then calculated the cells in r²SCAN+rVV10 at one k-point, without spin. A cell counts as relaxed if no force is over 0.15 eV/Å. A learned potential proposes how the ions follow a strain or a field, and directions in which it slides are pinned. That can leave one cell's modulus a fifth too high. The moduli are Voigt's averages, an upper bound. Neighbours are counted within 1.32 times the cation's usual distance to its three nearest anions, and their means are over the cations. The mean bond length averages each kind of bond's median. The formation energy is from the elements' crystals and molecules, whose runs had their own cutoff and k-meshes, with no correction. The electrons' responses are plain r²SCAN's. The spectrum is of independent electrons on a finer mesh, with the empty bands raised by HSE06's shift. Tauc's line is fitted where α is 30,000 to 200,000 per cm, and no gap is given where it ends well below the cells' lowest transitions. The index is at 633 nm, from ε∞ in a finite field, with that spectrum's dispersion.", "check_against_measurements": {"summary": "Against measurements on dense films and bulk glasses of oxides and oxynitrides, this method's mean error, and its root-mean-square error in a change, were: density 1% low and 5% (45 cases); Young's modulus 18% low and 21% (29 cases); index 1% high and 3% (34 cases); dielectric constant κ 3% low and 37% (76 cases); Tauc gap 13% low and 23% (31 cases, and 1 with no value). Over amorphous materials of all sorts, they were 1% high and 2% for 50 bond lengths, and 1% high and 13% for 53 coordination numbers. No formation energy or thermal conductivity was compared.", "properties": {"density": {"bar": "met", "least_change_taken_as_resolved": "12%"}, "Young's modulus": {"bar": "missed, with an error in a change of 21% (23% among films), against a bar of 11% and 64% for predicting no change", "least_change_taken_as_resolved": "26%"}, "refractive index": {"bar": "missed, with an error in a change of 4.1% among films, against a bar of 3.5% and 19% for predicting no change", "least_change_taken_as_resolved": "7%"}, "dielectric constant κ": {"bar": "missed, with an error in a change of 37% (45% among films), against a bar of 15% and 90% for predicting no change", "least_change_taken_as_resolved": "57%"}, "Tauc gap": {"bar": "missed, with an error in a change of 23%, against a bar of 9% and 39% for predicting no change", "least_change_taken_as_resolved": "26%"}, "mean bond length": {"bar": "missed, with an error in a change of 2.7% among films, against a bar of 2% and 22% for predicting no change", "least_change_taken_as_resolved": "4%"}, "mean coordination number": {"bar": "missed, with an error in a change of 13% (15% among films), against a bar of 10% and 69% for predicting no change", "least_change_taken_as_resolved": "17%"}}}, "known_limit": "In the comparison with measurements, five of nine films with much La or Zr had a calculated κ of 1.6 to 1.8 times the measured one, though two of LaLuO₃ had a third too little. So a rise in κ that comes from adding either may not be real.", "doubts": [], "atoms_in_the_cell": {"La": 14, "Nb": 8, "O": 68, "W": 9}, "density_g_per_cm3": 5.898, "youngs_modulus_gpa": 49.657, "mean_coordination": 6.258, "mean_bond_length_angstrom": 2.225, "formation_energy_ev_per_atom": -3.062, "static_dielectric_constant": 18.332, "refractive_index": 2.012, "tauc_gap_ev": 4.537, "bulk_modulus_gpa": 43.126, "shear_modulus_gpa": 18.98, "electronic_dielectric_constant": 3.888, "hse06_gap_between_levels_at_gamma_ev": 4.532, "failures": [], "structure_from_the_learned_potential": {"cubic_cell_side_angstrom": 11.924, "positions_angstrom": {"La": [[5.456, 7.663, 0.28], [3.579, 4.882, 8.842], [1.791, 7.571, 1.982], [7.58, 10.55, 5.858], [7.223, 6.48, 4.993], [9.597, 4.709, 11.047], [2.952, 1.794, 0.2], [11.612, 11.073, 11.277], [5.036, 3.09, 5.426], [0.54, 2.606, 6.227], [8.899, 0.044, 2.627], [10.622, 7.74, 5.269], [3.101, 9.804, 10.121], [3.282, 8.806, 5.61]], "Nb": [[5.794, 9.299, 3.246], [8.796, 2.656, 4.861], [0.433, 10.436, 3.061], [10.286, 5.983, 2.326], [8.848, 9.571, 8.975], [8.665, 6.621, 8.141], [5.825, 8.176, 8.85], [3.504, 10.702, 1.578]], "O": [[5.162, 6.688, 9.737], [2.646, 3.149, 10.21], [0.277, 0.181, 6.069], [10.172, 2.971, 5.977], [4.343, 8.784, 7.922], [10.615, 4.182, 1.557], [10.418, 8.504, 11.204], [0.339, 6.628, 0.241], [9.672, 10.403, 0.971], [7.161, 10.563, 3.523], [5.205, 5.091, 3.944], [6.198, 3.081, 2.371], [9.836, 8.304, 7.954], [10.865, 6.447, 9.59], [5.411, 9.232, 10.359], [10.722, 10.96, 3.753], [1.001, 2.851, 1.228], [8.218, 0.895, 5.024], [2.857, 10.875, 6.533], [9.594, 10.828, 10.066], [7.907, 8.01, 9.652], [6.919, 7.052, 7.433], [3.249, 8.8, 0.42], [6.34, 7.604, 2.85], [1.778, 6.483, 9.795], [5.583, 9.031, 5.186], [8.542, 8.489, 5.196], [4.287, 0.388, 1.684], [10.017, 8.094, 2.464], [7.365, 3.81, 5.187], [0.378, 9.668, 1.378], [0.922, 1.279, 10.727], [0.433, 11.017, 8.79], [9.246, 6.101, 6.481], [3.063, 1.755, 6.773], [2.868, 6.462, 6.921], [9.455, 2.415, 3.089], [5.459, 0.334, 6.503], [11.904, 6.352, 3.092], [0.202, 9.294, 6.551], [2.547, 6.773, 4.256], [11.859, 1.825, 8.348], [3.751, 9.48, 3.311], [9.792, 10.839, 7.278], [1.471, 3.856, 8.097], [5.348, 9.885, 1.455], [4.874, 4.152, 7.19], [7.705, 8.567, 0.51], [0.987, 8.953, 3.999], [0.843, 8.954, 10.341], [11.003, 0.954, 1.409], [9.407, 6.462, 0.659], [1.971, 11.47, 2.747], [5.991, 5.238, 0.857], [3.834, 6.357, 1.791], [3.641, 3.608, 1.857], [5.296, 2.383, 11.573], [0.312, 5.679, 5.827], [3.83, 0.0, 9.015], [0.167, 2.439, 3.75], [8.443, 5.116, 9.135], [2.565, 11.28, 11.884], [7.223, 10.001, 8.146], [7.229, 0.744, 1.058], [9.172, 5.784, 3.738], [2.566, 3.99, 5.211], [11.646, 3.803, 10.457], [8.067, 3.196, 0.031]], "W": [[11.616, 10.872, 7.193], [0.315, 7.205, 10.47], [4.821, 4.873, 2.168], [2.051, 5.66, 5.553], [3.844, 0.243, 7.253], [11.445, 2.561, 2.122], [0.857, 2.767, 9.586], [6.665, 2.387, 0.771], [9.432, 8.62, 0.784]]}}, "structure_relaxed_by_dft": {"cubic_cell_side_angstrom": 11.52, "positions_angstrom": {"La": [[5.302, 7.832, 0.077], [2.855, 5.372, 8.185], [1.769, 7.584, 1.915], [7.709, 10.209, 5.737], [7.063, 6.275, 4.977], [8.65, 4.233, 11.08], [2.875, 2.012, 11.196], [11.181, 10.889, 11.039], [5.13, 2.684, 4.643], [0.922, 2.231, 5.407], [8.349, 0.321, 2.549], [10.66, 7.281, 5.673], [2.744, 9.706, 9.671], [2.825, 8.464, 5.487]], "Nb": [[5.481, 8.981, 3.27], [8.697, 2.825, 4.885], [0.442, 10.514, 3.48], [9.967, 5.828, 2.474], [8.485, 9.095, 9.054], [8.375, 6.093, 8.284], [5.485, 7.787, 8.384], [3.204, 10.607, 1.581]], "O": [[4.869, 6.461, 9.536], [1.955, 3.636, 9.693], [0.807, 11.287, 5.467], [10.129, 2.813, 5.935], [3.82, 7.761, 7.56], [10.381, 4.176, 1.505], [9.801, 8.306, 10.838], [0.353, 6.29, 0.211], [9.55, 10.114, 1.194], [6.972, 10.16, 3.529], [5.508, 4.819, 3.513], [6.132, 1.702, 2.803], [9.648, 8.006, 8.087], [9.849, 6.005, 9.72], [5.034, 9.16, 9.645], [10.159, 10.69, 3.76], [1.118, 2.817, 1.194], [8.01, 1.096, 4.936], [3.152, 10.375, 7.0], [9.14, 10.624, 9.79], [7.399, 7.581, 9.694], [6.711, 6.657, 7.301], [3.126, 8.832, 0.368], [5.96, 7.301, 2.705], [0.928, 6.5, 8.947], [5.352, 8.654, 5.152], [8.554, 8.055, 5.332], [4.168, 0.756, 1.313], [9.446, 7.85, 2.714], [7.12, 3.787, 5.394], [0.754, 9.87, 1.697], [0.76, 1.403, 10.096], [0.667, 10.636, 8.818], [9.196, 5.653, 6.721], [3.312, 1.678, 6.271], [1.773, 6.393, 6.175], [9.411, 2.524, 3.115], [5.7, 0.298, 6.673], [0.032, 6.413, 3.1], [0.524, 9.026, 6.764], [2.89, 6.379, 3.754], [0.283, 1.249, 7.533], [3.461, 8.997, 3.164], [9.815, 10.665, 7.018], [1.231, 3.648, 7.327], [5.056, 9.92, 1.587], [3.809, 4.769, 6.132], [7.309, 8.719, 0.859], [0.807, 8.803, 4.149], [0.689, 8.662, 10.463], [10.251, 1.348, 0.758], [9.019, 6.351, 0.831], [2.339, 11.324, 3.12], [6.38, 5.416, 0.667], [3.763, 6.192, 1.224], [4.44, 3.447, 1.335], [5.22, 2.095, 10.802], [0.691, 4.514, 4.723], [3.722, 0.623, 9.012], [0.17, 1.323, 3.208], [7.7, 4.596, 9.037], [2.258, 11.21, 11.471], [7.039, 9.385, 7.867], [6.889, 0.155, 0.59], [9.007, 5.237, 3.919], [2.931, 3.438, 4.131], [10.518, 3.379, 9.358], [7.41, 2.775, 0.796]], "W": [[0.058, 10.755, 7.111], [11.346, 7.048, 10.228], [5.047, 5.048, 1.774], [2.408, 5.078, 4.889], [4.032, 0.386, 7.27], [11.067, 2.427, 1.907], [0.529, 2.711, 8.823], [5.962, 1.625, 0.86], [9.003, 8.4, 1.029]]}}, "run_times": ["melt and quench on the learned potential PET-MAD-S 1.6 (with VASP's single points, to correct its pressure), 6 runs (99 to 103 atoms): 7,924 to 17,764 s each on 4 vCPUs (AMD EPYC).", "r²SCAN+rVV10 relaxation in VASP, 6 runs (99 to 103 atoms): 3,011 to 10,565 s each on 16 vCPUs (AMD EPYC).", "r²SCAN response to a field in VASP, 4 runs (99 to 103 atoms): 4,484 to 6,219 s each on 16 vCPUs (AMD EPYC, Intel Xeon).", "r²SCAN+rVV10 force constants in VASP, 4 runs (99 to 103 atoms): 1,278 to 1,511 s each on 16 vCPUs (AMD EPYC).", "r²SCAN+rVV10 elastic constants in VASP, 6 runs (99 to 103 atoms): 1,664 to 3,647 s each on 16 vCPUs (AMD EPYC, Intel Xeon).", "HSE06 levels in VASP, 4 runs (99 to 103 atoms): 450 to 603 s each on 16 vCPUs (AMD EPYC).", "r²SCAN optical spectrum in VASP, 4 runs (99 to 103 atoms): 1,017 to 1,688 s each on 16 vCPUs (AMD EPYC, Intel Xeon).", "a step, with no result, 2 runs: 9,551 to 10,536 s each on 16 vCPUs (AMD EPYC, Intel Xeon)."]}